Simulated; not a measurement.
{"step": "CHC(O)CCHCHC* → CCHCHCCO* + CH*", "face": "Rh(211)", "about": "Part of a network of reactions for the thermal atomic layer deposition of Rh on itself. The slab was cut from the crystal at rev-vdW-DF2's lattice (a = 3.811 Å), and is 8.4 Å thick, with its lowest 50% of atoms held. It has (111) terraces three atoms wide, between (100) steps. In rev-vdW-DF2's tests of this slab with Cl, CO and an adatom, a finer k-mesh than the energies' moved an energy of adsorption by up to 0.02 eV (1.3%), a wider cell (where the site was the same) by 0.006 eV (0.4%), and more held layers by 0.03 eV (1.7%), where the percentages are of those energies' mean size. The clean slab has no moment in rev-vdW-DF2, but r²SCAN+rVV10 has a magnetic state that is 2 meV an atom lower, which isn't used.", "method": "Plane-wave PAW DFT in our DFT code. rev-vdW-DF2 made the structures and vibrations, from starts that learned potentials proposed, and r²SCAN+rVV10, optB88-vdW and RPBE are single points on those structures. optB88-vdW is close kin to rev-vdW-DF2, so their agreement shows little, and RPBE has no dispersion, so it binds large fragments too weakly. A star marks what is adsorbed. Each fragment is alone in its cell on a clean face, where a film that grows is crowded and rough. Energies are electronic, with no zero-point energy unless they say so. The slab is Rh72, with its lowest 36 atoms held, in a cell of 1.07 nm² by 25 Å, with a dipole correction. Its k-mesh is 2×2 shifted for structures and 3×3 for energies, which are extrapolated from a Gaussian smearing of 0.2 eV. Each energy had a search for lower electronic states. rev-vdW-DF2's also tested for a magnet, and the other methods have spin only where it found one. Wavenumbers are with the slab held still, so by the reduced mass the stretch of a bond to one of its atoms is too low, by up to about half where that atom is much the lighter. Reactants and products are each at their lowest found, and apart, from runs that aren't among those timed here. Atoms count as bonded within 1.22 times the sum of their covalent radii plus 0.1 Å, and hollows of different stacking aren't told apart.", "search": "The learned potential PET-MAD began 18 scans and 40 guesses with the bonds half made, and refined the lowest, which it also tried at 24 other places. Another learned potential climbed from 32 copies of the lowest tops. DFT tried 3 of the lowest paths, and a lower one may exist. Moves between sites and conformers are taken to be faster than the step. One calculator jumped between all these structures, which is the likely cause of any warning on its trajectory's energy.", "known_errors": ["Against 15 barriers of small molecules on Ru, Rh, Ir and NiAl, derived from measurements (three are those of functionals that match molecular beams, one of them RPBE), the mean absolute error was 0.41 eV (46% of the mean size) in rev-vdW-DF2, 0.50 (55%) in r²SCAN+rVV10, 0.35 (39%) in optB88-vdW and 0.16 (18%) in RPBE. On average rev-vdW-DF2 put the 7 from the gas 0.56 eV (77%) too low, the 5 splittings on the surface 0.29 eV (31%) too low and the 3 recombinations 0.28 eV (22%) too high. In rev-vdW-DF2, 29 differences between them of over 0.2 eV (0.87 on average) were 58% off, and 86% had the right sign. So rev-vdW-DF2 missed our pass mark (0.2 eV and 25%, with differences under 50% off and 85% right in sign). RPBE met it. Trends between faces are barely tested. No measured case had a halogen, a precursor or a large ligand, or was on Mo or a silicide.", "A random 162 steps were searched again on PET-MAD alone, about three times as hard and from another seed. In rev-vdW-DF2 its top was over 0.1 eV lower (about 14% of a typical barrier) in 24, and that much higher in 11. Only 10 of the lower ones were converged saddles that lead to the products, and those were at most 0.5 eV lower.", "As a test of the program alone, VASP made r²SCAN+rVV10 single points on the same structures for 1099 steps of smaller fragments without spin. Its barriers differed from our DFT code's by a mean 0.004 eV (0.6% of their mean size), and by at most 0.03."], "outcome": "The top is a saddle that was converged on DFT's forces, with a negative curvature along its mode. DFT relaxations from its two sides gave the structures before and after it. Those could stop at 0.05 eV/Å, so either may be a shelf and no true minimum.", "top_above_the_reactants_eV": {"rev-vdW-DF2": 0.92, "r²SCAN+rVV10": 1.09, "optB88-vdW": 0.94, "RPBE": 0.73, "range": "0.36 eV, 39% of their mean size (0.17 eV without RPBE)"}, "reaction_energy_eV": {"rev-vdW-DF2": -0.19, "r²SCAN+rVV10": -0.19, "optB88-vdW": -0.14, "RPBE": -0.41, "range": "0.27 eV, 116% of their mean size (0.05 eV without RPBE)", "signs": "agree"}, "rates": {"about": "By transition-state theory, at kT/h over the highest in free energy of the top and the two sides, with no tunnelling, diffusion or count of equivalent paths. Where two fragments meet, a constant is per site, and is to be multiplied by both coverages. The adsorbate's atoms vibrate harmonically on a rigid slab, with imaginary modes and those under 50 cm⁻¹ raised to that, which understates the entropy of what is loosely bound.", "°C": [200, 300, 400], "forward": {"rev-vdW-DF2_zero_point_change_to_the_top_eV": -0.09, "rev-vdW-DF2_prefactor_over_the_top_at_300_°C_per_s": "2.3e+13", "log10_rate_constant_per_s": {"rev-vdW-DF2": [4.4, 6.1, 7.2], "r²SCAN+rVV10": [2.7, 4.6, 6.0], "optB88-vdW": [4.3, 5.9, 7.1], "RPBE": [6.5, 7.7, 8.7], "range": [3.8, 3.1, 2.7], "range_without_RPBE": [1.7, 1.5, 1.2]}}, "backward": {"rev-vdW-DF2_zero_point_change_to_the_top_eV": -0.01, "rev-vdW-DF2_prefactor_over_the_top_at_300_°C_per_s": "3.4e+12", "log10_rate_constant_per_s": {"rev-vdW-DF2": [0.9, 2.9, 4.4], "r²SCAN+rVV10": [-1.0, 1.4, 3.1], "optB88-vdW": [1.2, 3.2, 4.6], "RPBE": [0.5, 2.6, 4.1], "range": [2.2, 1.8, 1.5], "range_without_RPBE": [2.2, 1.8, 1.5]}}}, "in_rev-vdW-DF2": {"apart": {"CHC(O)CCHCHC*": "C to 3 Rh; C to 1 Rh (×2); C to 2 Rh (×2); O to 1 Rh", "CH*": "C to 4 Rh", "CCHCHCCO*": "C to 3 Rh; C to 1 Rh (×2); C to 2 Rh (×2)"}, "along_the_path": {"before": {"eV_against_the_top_on_the_structures_mesh": -0.74, "parting_C7–C8_Å": 1.5, "bonded": "C to 3 Rh; C to 1 Rh (×2); C to 2 Rh (×2)"}, "top": {"eV_against_the_top_on_the_structures_mesh": 0.0, "parting_C7–C8_Å": 1.9, "bonded": "C to 3 Rh (×2); C to 1 Rh (×3); C to 2 Rh"}, "after": {"eV_against_the_top_on_the_structures_mesh": -0.52, "parting_C7–C8_Å": 2.56, "bonded": "C to 3 Rh (×2); C to 1 Rh (×2); C to 2 Rh (×2)"}}, "at_the_top": {"bonds_to_the_slab_Å": {"C1–Rh(s)": [1.99, 2.0, 2.0], "C2–Rh(s)": [2.24], "C4–Rh(s)": [2.36], "C6–Rh(s)": [2.02, 2.08], "C7–Rh(s)": [2.3], "C8–Rh(s)": [1.98, 2.04, 2.11]}, "own_bonds_Å": {"C1–C2": 1.46, "C2–C4": 1.45, "C4–C6": 1.46, "C6–C7": 1.48, "C7–C8": 1.9, "C7–O10": 1.21}, "bader_charge_e": -0.96, "bader_charges_e": {"C1": -0.33, "C2": -0.07, "C4": -0.08, "C6": -0.19, "C7": 0.92, "C8": -0.39, "O10": -1.07}, "work_function_eV": {"clean": 5.15, "with_it": 5.11}, "d_band_centre_of_the_bonded_atoms_when_clean_eV": -1.81, "largest_move_of_a_slab_atom_Å": 0.2, "wavenumbers_cm-1": "451i 104 150 250 285 307 321 353 394 420 436 495 518 552 620 663 676 752 829 895 932 983 1067 1139 1258 1305 1641 2944 3000 3018", "structure_Å": "C1 0.00 0.00 0.20; C2 -0.86 -0.71 1.15; H3 -0.37 -1.27 1.96; C4 -2.20 -0.22 1.40; H5 -2.57 -0.36 2.42; C6 -2.82 0.86 0.63; C7 -2.98 2.20 1.25; C8 -4.16 3.39 0.35; H9 -4.71 3.64 1.28; O10 -2.76 2.52 2.39; Rh(s) -0.59 -0.79 -1.52; Rh(s) 1.85 0.04 -0.57; Rh(s) -0.21 1.81 -0.62; Rh(s) -1.91 -2.38 0.08; Rh(s) -4.09 -0.69 0.07; Rh(s) -2.65 0.98 -1.38; Rh(s) -2.32 3.51 -0.52; Rh(s) -4.80 2.65 -1.36; Rh(s) -4.41 5.25 -0.62"}}, "run_times": ["a search for a fragment's poses with the learned potential PET-MAD (82 atoms): 640 s on 16 vCPUs (AMD EPYC).", "a search for a step's saddles with the learned potential PET-MAD (82 atoms): 712 s on 16 vCPUs (Intel Xeon).", "rev-vdW-DF2 search for a saddle and its ends in our DFT code, with the learned potential PET-MAD choosing the steps, 2 runs (82 atoms): 648 to 970 s each on 16 vCPUs (Intel Xeon).", "rev-vdW-DF2 relaxation of a slab in our DFT code (72 atoms): 34 s on 16 vCPUs (AMD EPYC).", "rev-vdW-DF2 single point on a slab in our DFT code, with a search for lower electronic states, 3 runs (72 to 82 atoms): 25 to 363 s each on 16 vCPUs (AMD EPYC).", "r²SCAN+rVV10 single point on a slab in our DFT code, with a search for lower electronic states, 2 runs (72 to 82 atoms): 122 to 176 s each on 16 vCPUs (AMD EPYC).", "optB88-vdW single point on a slab in our DFT code, with a search for lower electronic states, 2 runs (72 to 82 atoms): 38 to 58 s each on 16 vCPUs (AMD EPYC).", "RPBE single point on a slab in our DFT code, with a search for lower electronic states, 2 runs (72 to 82 atoms): 29 to 155 s each on 16 vCPUs (AMD EPYC, Intel Xeon).", "searches for saddles and their ends with a learned potential, and not DFT (82 atoms): 25 s on one shared H100.", "rev-vdW-DF2 force constants of an adsorbate by finite differences in our DFT code, 2 runs (82 atoms): 1,016 to 1,915 s each on 16 vCPUs (Intel Xeon)."]}